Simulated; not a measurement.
{"step": "Ti(N(CH3)2)2(NH)* → Ti(N(CH3)2)2N* + H*", "face": "TiN(100)", "about": "Part of a network of reactions for the thermal atomic layer deposition of TiN on itself. The slab was cut from the crystal at rev-vdW-DF2's lattice (a = 4.230 Å), and is 6.4 Å thick, with its lowest 50% of atoms held and N and Ti outermost. In rev-vdW-DF2 it had the lowest surface energy of 6 endings with the film's own formula, of 6 low-index faces that aren't polar, each in its smallest cell. In rev-vdW-DF2's tests of this slab with Cl, CO and an adatom, a finer k-mesh than the energies' moved an energy of adsorption by up to 0.03 eV (1.4%), a wider cell (where the site was the same) by 0.010 eV (0.5%), and more held layers by 0.12 eV (6.2%), where the percentages are of those energies' mean size. Its low work function can bring the program's warning of density in the vacuum, but 7.5 Å more vacuum moved the energies of NH₃, NH₂ and Br by under 0.001 eV (0.1% of their binding). Vibrations are taken on a rigid slab, so by the reduced mass the stretch of a bond to one of its N, other than H's, can be a quarter or more too low.", "method": "Plane-wave PAW DFT in our DFT code. rev-vdW-DF2 made the structures and vibrations, from starts that learned potentials proposed, and r²SCAN+rVV10, optB88-vdW and RPBE are single points on those structures. optB88-vdW is close kin to rev-vdW-DF2, so their agreement shows little, and RPBE has no dispersion, so it binds large fragments too weakly. A star marks what is adsorbed. Each fragment is alone in its cell on a clean face, where a film that grows is crowded and rough. Energies are electronic, with no zero-point energy unless they say so. The slab is Ti48N48, with its lowest 48 atoms held, in a cell of 1.07 nm² by 25 Å, with a dipole correction. Its k-mesh is 2×2 shifted for structures and 3×3 for energies, which are extrapolated from a Gaussian smearing of 0.2 eV. Each energy had a search for lower electronic states. rev-vdW-DF2's also tested for a magnet, and the other methods have spin only where it found one. Wavenumbers are with the slab held still, so by the reduced mass the stretch of a bond to one of its atoms is too low, by up to about half where that atom is much the lighter. Reactants and products are each at their lowest found, and apart, from runs that aren't among those timed here. Atoms count as bonded within 1.22 times the sum of their covalent radii plus 0.1 Å, and hollows of different stacking aren't told apart.", "search": "The learned potential PET-MAD began 18 scans and 40 guesses with the bonds half made, and refined the lowest, which it also tried at 24 other places. Another learned potential climbed from 32 copies of the lowest tops. DFT tried 2 of the lowest paths, and a lower one may exist. Moves between sites and conformers are taken to be faster than the step. One calculator jumped between all these structures, which is the likely cause of any warning on its trajectory's energy.", "known_errors": ["Against 15 barriers of small molecules on Ru, Rh, Ir and NiAl, derived from measurements (three are those of functionals that match molecular beams, one of them RPBE), the mean absolute error was 0.41 eV (46% of the mean size) in rev-vdW-DF2, 0.50 (55%) in r²SCAN+rVV10, 0.35 (39%) in optB88-vdW and 0.16 (18%) in RPBE. On average rev-vdW-DF2 put the 7 from the gas 0.56 eV (77%) too low, the 5 splittings on the surface 0.29 eV (31%) too low and the 3 recombinations 0.28 eV (22%) too high. In rev-vdW-DF2, 29 differences between them of over 0.2 eV (0.87 on average) were 58% off, and 86% had the right sign. So rev-vdW-DF2 missed our pass mark (0.2 eV and 25%, with differences under 50% off and 85% right in sign). RPBE met it. Trends between faces are barely tested. No measured case had a halogen, a precursor or a large ligand, or was on Mo or a silicide.", "In all 26 whole reactions that were checked against tabulated enthalpies (of metal halides, carbonyls and RuO₄), all four methods put the way from the gaseous precursor to the film too far uphill, by a mean 1.6 to 1.9 eV a molecule (47% to 57% of the mean size). Their spread doesn't show this error, and how it's shared among the steps is unknown.", "A random 162 steps were searched again on PET-MAD alone, about three times as hard and from another seed. In rev-vdW-DF2 its top was over 0.1 eV lower (about 14% of a typical barrier) in 24, and that much higher in 11. Only 10 of the lower ones were converged saddles that lead to the products, and those were at most 0.5 eV lower.", "As a test of the program alone, VASP made r²SCAN+rVV10 single points on the same structures for 1099 steps of smaller fragments without spin. Its barriers differed from our DFT code's by a mean 0.004 eV (0.6% of their mean size), and by at most 0.03."], "outcome": "The top is a saddle that was converged on DFT's forces, with a negative curvature along its mode. DFT relaxations from its two sides gave the structures before and after it. Those could stop at 0.05 eV/Å, so either may be a shelf and no true minimum.", "top_above_the_reactants_eV": {"rev-vdW-DF2": 1.14, "r²SCAN+rVV10": 1.16, "optB88-vdW": 1.21, "RPBE": 1.22, "range": "0.08 eV, 7% of their mean size (0.07 eV without RPBE)"}, "reaction_energy_eV": {"rev-vdW-DF2": 0.59, "r²SCAN+rVV10": 0.4, "optB88-vdW": 0.48, "RPBE": 0.57, "range": "0.19 eV, 37% of their mean size (0.19 eV without RPBE)", "signs": "agree"}, "rates": {"about": "By transition-state theory, at kT/h over the highest in free energy of the top and the two sides, with no tunnelling, diffusion or count of equivalent paths. Where two fragments meet, a constant is per site, and is to be multiplied by both coverages. The adsorbate's atoms vibrate harmonically on a rigid slab, with imaginary modes and those under 50 cm⁻¹ raised to that, which understates the entropy of what is loosely bound.", "°C": [200, 300, 400], "forward": {"rev-vdW-DF2_zero_point_change_to_the_top_eV": -0.08, "rev-vdW-DF2_prefactor_over_the_top_at_300_°C_per_s": "1.5e+12", "log10_rate_constant_per_s": {"rev-vdW-DF2": [0.9, 2.8, 4.2], "r²SCAN+rVV10": [0.7, 2.7, 4.1], "optB88-vdW": [0.2, 2.3, 3.7], "RPBE": [0.1, 2.2, 3.7], "range": [0.8, 0.6, 0.5], "range_without_RPBE": [0.7, 0.5, 0.5]}}, "backward": {"rev-vdW-DF2_zero_point_change_to_the_top_eV": -0.01, "rev-vdW-DF2_prefactor_over_the_top_at_300_°C_per_s": "8.9e+12", "log10_rate_constant_per_s": {"rev-vdW-DF2": [7.1, 8.1, 8.9], "r²SCAN+rVV10": [5.0, 6.4, 7.4], "optB88-vdW": [5.3, 6.7, 7.6], "RPBE": [6.1, 7.3, 8.2], "range": [2.1, 1.7, 1.5], "range_without_RPBE": [2.1, 1.7, 1.5]}}}, "in_rev-vdW-DF2": {"apart": {"Ti(N(CH3)2)2(NH)*": "Ti to 1 N and 4 Ti; N to 1 Ti (×3)", "Ti(N(CH3)2)2N*": "Ti to 1 N and 4 Ti; N to 1 Ti (×3)", "H*": "H to 1 Ti"}, "along_the_path": {"before": {"eV_against_the_top_on_the_structures_mesh": -1.13, "parting_N20–H21_Å": 1.02, "bonded": "Ti to 1 N and 4 Ti; N to 1 Ti (×3)"}, "top": {"eV_against_the_top_on_the_structures_mesh": 0.0, "parting_N20–H21_Å": 1.37, "bonded": "Ti to 1 N and 4 Ti; N to 1 Ti (×3); H to 1 N and 1 Ti"}, "after": {"eV_against_the_top_on_the_structures_mesh": -0.28, "parting_N20–H21_Å": 1.99, "bonded": "Ti to 1 N and 4 Ti; N to 1 Ti (×3); H to 1 N"}}, "at_the_top": {"bonds_to_the_slab_Å": {"Ti1–N(s)": [1.96], "Ti1–Ti(s)": [2.8, 2.96, 3.02, 3.3], "N6–Ti(s)": [2.38], "N15–Ti(s)": [2.35], "N20–Ti(s)": [2.01], "H21–N(s)": [1.3], "H21–Ti(s)": [2.02]}, "own_bonds_Å": {"Ti1–N6": 2.06, "C2–N6": 1.46, "N6–C7": 1.47, "Ti1–N15": 2.08, "C11–N15": 1.47, "N15–C16": 1.47, "Ti1–N20": 1.75}, "bader_charge_e": -0.33, "bader_charges_e": {"Ti1": 1.76, "C2": 0.32, "N6": -1.16, "C7": 0.33, "C11": 0.31, "N15": -1.17, "C16": 0.32, "N20": -1.26}, "work_function_eV": {"clean": 3.17, "with_it": 3.09}, "d_band_centre_of_the_bonded_atoms_when_clean_eV": 0.79, "largest_move_of_a_slab_atom_Å": 0.23, "wavenumbers_cm-1": "1422i 74 81 112 120 130 143 172 196 200 226 234 255 257 264 268 309 344 364 376 394 491 514 519 814 907 915 968 1024 1027 1064 1067 1106 1107 1111 1114 1199 1203 1375 1377 1394 1401 1402 1407 1413 1427 1431 1436 1438 1448 1453 2818 2820 2838 2859 2878 2881 2891 2897 2939 2967 3008 3023", "structure_Å": "Ti1 0.00 0.00 1.98; C2 2.39 -1.52 2.89; H3 2.28 -1.53 4.00; H4 1.77 -2.33 2.48; H5 3.44 -1.79 2.67; N6 2.02 -0.22 2.34; C7 2.82 0.81 3.02; H8 3.91 0.64 2.85; H9 2.65 0.80 4.12; H10 2.56 1.81 2.66; C11 -2.92 0.17 2.93; H12 -2.82 1.19 2.52; H13 -3.95 -0.19 2.75; H14 -2.79 0.23 4.03; N15 -1.93 -0.72 2.33; C16 -2.04 -2.04 2.95; H17 -3.03 -2.51 2.74; H18 -1.27 -2.73 2.57; H19 -1.95 -1.97 4.06; N20 -0.05 1.75 1.92; H21 1.04 2.08 1.16; Ti(s) 0.41 -2.46 -0.17; Ti(s) -0.59 1.87 -0.02; Ti(s) 2.18 0.03 -0.02; Ti(s) -2.14 -0.77 -0.01; N(s) 0.00 -0.31 0.05; N(s) 1.70 2.22 0.05"}}, "run_times": ["a search for a fragment's poses with the learned potential PET-MAD (117 atoms): 815 s on 16 vCPUs (AMD EPYC).", "a search for a step's saddles with the learned potential PET-MAD (117 atoms): 1,397 s on 16 vCPUs (Intel Xeon).", "rev-vdW-DF2 search for a saddle and its ends in our DFT code, with the learned potential PET-MAD choosing the steps (117 atoms): 3,171 s on 16 vCPUs (Intel Xeon).", "rev-vdW-DF2 relaxation of a slab in our DFT code (96 atoms): 72 s on 16 vCPUs (Intel Xeon).", "rev-vdW-DF2 single point on a slab in our DFT code, with a search for lower electronic states, 3 runs (96 to 117 atoms): 53 to 386 s each on 16 vCPUs (AMD EPYC, Intel Xeon).", "r²SCAN+rVV10 single point on a slab in our DFT code, with a search for lower electronic states, 2 runs (96 to 117 atoms): 141 to 281 s each on 16 vCPUs (AMD EPYC, Intel Xeon).", "optB88-vdW single point on a slab in our DFT code, with a search for lower electronic states, 2 runs (96 to 117 atoms): 53 to 72 s each on 16 vCPUs (AMD EPYC).", "RPBE single point on a slab in our DFT code, with a search for lower electronic states, 2 runs (96 to 117 atoms): 125 to 147 s each on 16 vCPUs (Intel Xeon).", "searches for saddles and their ends with a learned potential, and not DFT (117 atoms): 9 s on one shared H100.", "rev-vdW-DF2 force constants of an adsorbate by finite differences in our DFT code, 4 runs (117 atoms): 429 to 1,839 s each on 16 vCPUs (AMD EPYC, Intel Xeon)."]}